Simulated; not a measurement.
{"formula": "Ca2RhVO6", "space_group": "P2_1/c", "property": "orbital make-up of the electronic states", "method": {"name": "r²SCAN, with Löwdin's projections of the states", "program": "our DFT code", "known_error": "In our tests on 61 crystals, our DFT code and VASP agreed within 0.05 eV on a centre and 1 point on a share nine times in ten, but another choice of orbitals often changes a share by 10 to 60% of itself, and typically moves a centre by 0.1 eV, or by 0.3 for an early metal's d and 0.7 for a metal's p."}, "notes": ["Our DFT code projects the states on free atoms' orbitals, made orthogonal by Löwdin's method, and our own script averages over energy, so counts and shares are approximate.", "A shell's centre is the mean energy of the middle 80% of its filled states, over all its element's atoms, and its marks are the means around their 10% and 90% points. Its count includes its share of the bonds, so a formally empty shell has one too.", "What a shell has below the lowest energy that is counted, as in the 2s bands of N, O and F, is left out, so its count can be short.", "Energies are from the valence-band top, and states are counted down to −12 eV. A shell may have gaps between its marks, so its centre is a mean and needn't be a level. Weight in a distant band can pull a mark far out, and the centre too.", "The shares of the highest filled and the lowest empty state are means over any states that are degenerate with them. Those within 0.3 eV can differ, since a flatter band nearby can outweigh that state.", "The rest of the states lies in shells that aren't named, such as most elements' outer s, or in no orbital, as between the atoms. Most metals' empty p shells aren't projected on, so their neighbours' counts and shares take in part of that weight.", "The empty d shell of Ca is projected on for the shares, and not for the counts.", "The d shell of Ca is wide enough to take in part of the neighbours' states, so its weight in the filled states can be too high."], "caution": "The crystal's structure or ground state is in some doubt; see the notes after the results.", "values": {"filled_shells": {"Rh 4d": {"electrons_per_atom": 7.2, "centre_eV": -2.84, "lower_mark_eV": -6.2, "upper_mark_eV": -0.2}, "V 3d": {"electrons_per_atom": 2.9, "centre_eV": -4.7, "lower_mark_eV": -6.3, "upper_mark_eV": -1.5}, "O 2p": {"electrons_per_atom": 5.0, "centre_eV": -3.69, "lower_mark_eV": -6.0, "upper_mark_eV": -1.4}}, "shares_within_0.3_eV_of_the_valence_band_top_percent": {"Rh 4d": 52, "O 2p": 42, "V 3d": 3, "Ca 3d": 2, "the rest": 2}, "shares_within_0.3_eV_of_the_conduction_band_bottom_percent": {"V 3d": 50, "Rh 4d": 26, "O 2p": 16, "Ca 3d": 1, "the rest": 6}, "shares_of_the_highest_filled_state_percent": {"Rh 4d": 48, "O 2p": 46, "V 3d": 4, "Ca 3d": 1, "the rest": 2}, "shares_of_the_lowest_empty_state_percent": {"V 3d": 51, "Rh 4d": 31, "O 2p": 10, "Ca 3d": 1, "the rest": 8}}, "structure": {"cell": {"a": 5.304, "b": 5.432, "c": 9.218, "beta": 124.94}, "sites": [["Ca", "4e", 0.2372, 0.0518, 0.7489], ["Rh", "2a", 0, 0, 0], ["V", "2d", 0.5, 0, 0.5], ["O", "4e", 0.1717, 0.1963, 0.4588], ["O", "4e", 0.2617, 0.7158, 0.4557], ["O", "4e", 0.3425, 0.0188, 0.2596]], "relaxed_in": "r²SCAN", "starting_structure": "a calculated one from the Alexandria database"}, "ground_state": {"method": "r²SCAN", "program": "our DFT code", "energy_above_hull_meV_per_atom": 62, "magnetic_order": "none"}, "notes_on_the_results": {"notes": ["The remaining notes are on the crystal's structure and ground state.", "In our tests on compounds of Rh, Ir, Pd, Pt or Au with oxygen or a halogen, so narrow a gap in r²SCAN was typically 45 to 65% narrower than HSE06's, which may itself be too wide."]}, "run_times": {"this_property": ["Our DFT code, r²SCAN single point with density of states, 2 runs (20 atoms, 144 k-points, 880-point k-mesh for the density of states): 37 to 45 s each on 16 vCPUs (AMD EPYC).", "Of these, the runs added for the analysis of the shells (methods run: r²SCAN) used 9.9 vCPU-minutes.", "Of these, the runs added for the analysis of the band edges (methods run: r²SCAN) used 12 vCPU-minutes.", "A calculation may also rest on runs that weren't added for it."]}}